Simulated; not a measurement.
{"formula": "Zr3Ni4Ge2", "space_group": "P-62m", "property": "orbital make-up of the electronic states", "method": {"name": "r²SCAN, with Löwdin's projections of the states", "program": "our DFT code", "known_error": "In our tests on 61 crystals, our DFT code and VASP agreed within 0.05 eV on a centre and 1 point on a share nine times in ten, but another choice of orbitals often changes a share by 10 to 60% of itself, and typically moves a centre by 0.1 eV, or by 0.3 for an early metal's d and 0.7 for a metal's p."}, "notes": ["Our DFT code projects the states on free atoms' orbitals, made orthogonal by Löwdin's method, and our own script averages over energy, so counts and shares are approximate.", "A shell's centre is the mean energy of the middle 80% of its filled states, over all its element's atoms, and its marks are the means around their 10% and 90% points. Its count includes its share of the bonds, so a formally empty shell has one too.", "Energies are from the Fermi level, and states are counted down to −12 eV, or −17 for Zr 4d, Ge 4s and Ge 4p. A shell may have gaps between its marks, so its centre is a mean and needn't be a level. Weight in a distant band can pull a mark far out, and the centre too.", "Densities of states are of both spins, and are converged to about 5%, except beside narrow peaks and in dips. Those at the Fermi level are averaged over about 0.1 eV, so beside a steep edge they take in its tail.", "The rest of the states lies in shells that aren't named, such as most elements' outer s, or in no orbital, as between the atoms. Most metals' empty p shells aren't projected on, so their neighbours' counts and shares take in part of that weight."], "caution": "The crystal's structure or ground state is in some doubt; see the notes after the results.", "structure": {"cell": {"a": 6.369, "c": 3.893}, "sites": [["Zr", "3f", 0.39, 0, 0], ["Ni", "1a", 0, 0, 0], ["Ni", "3g", 0.7664, 0, 0.5], ["Ge", "2d", "1/3", "2/3", 0.5]], "relaxed_in": "r²SCAN", "starting_structure": "a calculated one from the Alexandria database"}, "values": {"filled_shells": {"Zr 4d": {"electrons_per_atom": 3.1, "centre_eV": -2.51, "lower_mark_eV": -5.9, "upper_mark_eV": -0.5}, "Ni 3d": {"electrons_per_atom": 8.8, "centre_eV": -2.16, "lower_mark_eV": -3.5, "upper_mark_eV": -0.9}, "Ge 4s": {"electrons_per_atom": 1.3, "centre_eV": -9.31, "lower_mark_eV": -10.2, "upper_mark_eV": -6.0}, "Ge 4p": {"electrons_per_atom": 3.2, "centre_eV": -3.21, "lower_mark_eV": -5.2, "upper_mark_eV": -1.0}}, "states_at_the_fermi_level_per_eV_per_atom": 0.77, "mean_states_per_eV_per_atom_in_ranges_from_the_fermi_level": {"−1.5 to 0 eV": 1.0, "−0.3 to 0 eV": 0.8, "0 to 0.3 eV": 0.73, "0 to 1.5 eV": 0.53}, "shares_at_the_fermi_level_percent": {"Ni 3d": 50, "Zr 4d": 34, "Ge 4p": 7, "the rest": 9}, "states_at_the_fermi_level_per_eV_per_atom_of_its_element": {"Zr 4d": 0.78, "Ni 3d": 0.86, "Ge 4s": 0.015, "Ge 4p": 0.24}}, "ground_state": {"method": "r²SCAN", "program": "our DFT code", "energy_above_hull_meV_per_atom": 68, "magnetic_order": "antiferromagnetic", "kind_of_order_is_decided_in_this_method": false}, "notes_on_the_results": {"notes": ["Within 1.5 eV of the Fermi level the density of states, per eV and atom and averaged over about 0.1 eV, is highest (2.02) at the lower end of that range. Within 1.5 eV of the Fermi level it is lowest (0.38) at +1.00 eV.", "The remaining notes are on the crystal's structure and ground state.", "The magnetic order is undecided, since the lowest states are too close to rank with confidence. DFT often gives a metal weak moments that the real one lacks, so this one's may not be real."]}, "run_times": {"this_property": ["Our DFT code, r²SCAN single point with density of states (18 atoms, 216 k-points, 1,122-point k-mesh for the density of states, spin-polarised): 5.5 min on 16 vCPUs (AMD EPYC)."]}}